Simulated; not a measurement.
{"formula": "La6RhIn2", "space_group": "P-62m", "property": "plasma frequency and Fermi velocity", "method": {"name": "r²SCAN", "program": "The DFT code and BoltzTraP2 26.3.1", "known_error": "In our tests on 28 metals, its plasma frequencies missed the measured ones by 13% in the median and were mostly too high, most of all in the magnets Fe and FeSn, at 1.7 and 2.6 times the measured."}, "notes": ["BoltzTraP2 interpolated the bands from 744 irreducible k-points. The sums over the Fermi surface are at 300 K, without spin–orbit coupling, averaged over magnetic domains. The plasma frequency is Drude's, unscreened. All electrons are taken to have one mean free path λ, which isn't calculated. Correlations that make electrons heavier are left out.", "These are the figures of the magnetic order that is given, and can change much with that order.", "The remaining notes are on the crystal's structure and ground state.", "r²SCAN can give a metal moments that are too large, or that the real one lacks, and can choose the wrong order."], "caution": "The crystal's structure or ground state is in some doubt; see the notes after the results.", "values": {"plasma_frequency_eV": 1.65, "rms_fermi_velocity_1e5_m_per_s": 1.75, "resistivity_times_mean_free_path_1e-16_ohm_m2": 34.3, "lowest_plasma_frequency_eV": 1.17, "highest_plasma_frequency_eV": 2.34, "resistivity_times_mean_free_path_along_best_axis_1e-16_ohm_m2": 18.1, "resistivity_times_mean_free_path_along_worst_axis_1e-16_ohm_m2": 62.1}, "structure": {"cell": {"a": 9.167, "c": 3.952}, "sites": [["La", "3f", 0.4042, 0, 0], ["La", "3g", 0.7643, 0, 0.5], ["Rh", "1a", 0, 0, 0], ["In", "2d", "1/3", "2/3", 0.5]], "relaxed_in": "r²SCAN", "starting_structure": "a calculated one from the Alexandria database"}, "ground_state": {"method": "r²SCAN", "program": "dft", "energy_above_hull_meV_per_atom": 40, "magnetic_order": "antiferromagnetic", "kind_of_order_is_decided_in_this_method": false}, "notes_on_the_results": {"notes": ["The plasma frequency is 1.17 eV in the ab plane and 2.34 along c, with a root mean square of 1.65. On their own k-mesh, these sums have 1.10 states per eV and atom at the Fermi level.", "The resistivity times λ is 62.1 × 10⁻¹⁶ Ω m² in the ab plane and 18.1 along c, with a harmonic mean of 34.3.", "The remaining notes are on the crystal's structure and ground state.", "The magnetic order is undecided, since the lowest states are too close to rank with confidence.", "In its magnetic order, a distortion shifts atoms by up to 0.02 Å, which is averaged out in the structure that is given."]}, "run_times": {"this_property": ["r²SCAN single point with band energies, 8 runs (18 atoms, 234 k-points, spin-polarised): from 3.6 min (bands at 44 k-points) to 14 min (bands at 320 k-points) on 16 vCPUs, summing to 53 min.", "BoltzTraP2, band interpolation and Boltzmann transport, 4 runs (18 atoms, 30 bands): from 3 s (261 irreducible k-points) to 7 s (744 irreducible k-points) on 4 vCPUs (AMD EPYC), summing to 18 s.", "Together these used 14 vCPU-hours."]}}